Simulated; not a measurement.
{"step": "Mo(C6H6)2* + O* → Mo(C6H6)* + cyclo[CH(O)CHCHCHCHCH]*", "covered_by": "O*, 8 in the cell, or 4.6 a nm²", "abbreviations": {"C6H6": "benzene, C6H6"}, "face": "Mo(110)", "about": "Part of a network of reactions for the thermal atomic layer deposition of Mo on itself. The slab was cut from the crystal at rev-vdW-DF2's lattice (a = 3.149 Å), and is 6.7 Å thick, with its lowest 50% of atoms held. In rev-vdW-DF2's tests of this slab with Cl, CO and an adatom, a finer k-mesh than the energies' moved an energy of adsorption by up to 0.03 eV (1.5%), a wider cell (where the site was the same) by 0.02 eV (0.8%), and more held layers by 0.02 eV (0.9%), where the percentages are of those energies' mean size. ", "method": "Plane-wave PAW DFT in our DFT code. rev-vdW-DF2 made the structures and vibrations, from starts that learned potentials proposed, and r²SCAN+rVV10, optB88-vdW and RPBE are single points on those structures. optB88-vdW is close kin to rev-vdW-DF2, so their agreement shows little. RPBE has no dispersion, so it binds large fragments too weakly, to the slab and to each other. A star marks what is adsorbed. Energies are electronic, with no zero-point energy unless they say so. PET-MAD ran with D3 dispersion. The slab is Mo100, with its lowest 50 atoms held, in a cell of 1.75 nm² by 27.5 Å, with a dipole correction. Its k-mesh is 2×2 shifted for structures and 3×3 for energies, which are extrapolated from a Gaussian smearing of 0.2 eV. Each energy had a search for lower electronic states. rev-vdW-DF2's also tested for a magnet, and the other methods have spin only where it found one. In a bond or a structure the slab's atoms are marked (s) and the layer's (l), and z is from the slab's highest atom under the layer alone. Atoms count as bonded within 1.22 times the sum of their covalent radii plus 0.1 Å, and hollows of different stacking aren't told apart. Wavenumbers are with the slab held still, so by the reduced mass the stretch of a bond to one of its atoms is too low, by up to about half where that atom is much the lighter. The layer is held still too, so the stretch of a heavy atom's bond to one of its light atoms can be several times too low. The layer's copies are spectators, and whatever the equation names is added to them. Every structure has that same count, which stay whole on the slab but are arranged anew, and its energy is taken against the layer alone, as its own search arranged it, which needn't be the lowest way. What is added can squeeze the spectators into the rest of a small cell, which can cost more than on a wide face at this coverage. Only a metal atom that is added, bare or in a complex, may bond to spectators, and not if one of its ligands is their like. Any other bond to one counts as another species, and so as another step. Whether such a layer would form, or last at a process's temperature, isn't tested here. Each reactant and product is at its lowest found, in a cell of its own with the whole layer. But Mo(C6H6)2* was sought by landing the free molecule, so a lower form may lie behind a barrier. A path may pass through such a form, and the values still count from the given one.", "the_layer_alone_in_rev-vdW-DF2": {"copies_by_their_bonds": {"O to 3 Mo": 8}}, "search": "The learned potential PET-MAD began 64 scans, and refined the lowest. DFT tried 4 of its lowest paths, and a lower one may exist. Moves between sites, of the spectators too, are taken to be faster than the step.", "known_errors": ["Against 15 barriers of small molecules on Ru, Rh, Ir and NiAl, derived from measurements (three are those of functionals that match molecular beams, one of them RPBE), the mean absolute error was 0.41 eV (46% of the mean size) in rev-vdW-DF2, 0.50 (55%) in r²SCAN+rVV10, 0.35 (39%) in optB88-vdW and 0.16 (18%) in RPBE. On average rev-vdW-DF2 put the 7 from the gas 0.56 eV (77%) too low, the 5 splittings on the surface 0.29 eV (31%) too low and the 3 recombinations 0.28 eV (22%) too high. In rev-vdW-DF2, 29 differences between them of over 0.2 eV (0.87 on average) were 58% off, and 86% had the right sign. So rev-vdW-DF2 missed our pass mark (0.2 eV and 25%, with differences under 50% off and 85% right in sign). RPBE met it. Trends between faces are barely tested. No measured case had a halogen, a precursor or a large ligand, or was on Mo or a silicide.", "In all 26 whole reactions that were checked against tabulated enthalpies (of metal halides, carbonyls and RuO₄), all four methods put the way from the gaseous precursor to the film too far uphill, by a mean 1.6 to 1.9 eV a molecule (47% to 57% of the mean size). Their spread doesn't show this error, and how it's shared among the steps is unknown.", "That check is of clean faces. Among spectators only two values were checked, water's binding among O on Ru and CO's barrier to burning among O on Rh (with 0.44 of a layer, against the measured 0.5), and the mean absolute error was 0.18 eV (20% of the mean size) in rev-vdW-DF2, 0.33 (37%) in r²SCAN+rVV10, 0.18 (21%) in optB88-vdW and 0.27 (30%) in RPBE. These are too few for a pass.", "A lower arrangement may exist. A fragment that is no step's reactant has seldom had such a start.", "Of 161 random states and tops on covered faces, a search twice as long from another seed found one lower by over 0.1 eV for 29 (18%), by 1.12 eV at most, and only a higher one for 25. It found one for 1 of the 2 that had none.", "In 14 random cases with no spin in the narrower cells, VASP's r²SCAN+rVV10 gave the saddles' heights over their two ends within 0.008 eV of this program's on average (1.0% of their mean size), and 0.04 eV at worst."], "outcome": "On the lowest proposed path DFT couldn't converge this step's saddle, so the barrier is only an estimate, which may be too high or too low. The top is no stationary point: DFT relaxed it with its reacting coordinates held where PET-MAD's path was highest, and with springs on any other bond within the adsorbate that was about to part. Its distances from the slab were held too, as a first relaxation slid away from that point or was otherwise unsound. ", "in_rev-vdW-DF2": {"apart": {"Mo(C6H6)2*": "C to 1 Mo (×5); C to 3 Mo", "O*": "O to 3 Mo"}, "at_the_top": {"bonds_to_the_slab_Å": {"C2–Mo(s)": [2.22], "C4–Mo(s)": [2.44, 2.51], "C6–Mo(s)": [2.17], "C8–Mo(s)": [2.5, 2.53], "C10–Mo(s)": [2.21], "C12–Mo(s)": [2.4, 2.41, 2.53], "H13–Mo(s)": [2.13], "O26–Mo(s)": [2.04, 2.05, 2.07]}, "own_bonds_Å": {"Mo1–C2": 2.13, "C2–C4": 1.49, "C4–C6": 1.47, "C6–C8": 1.46, "Mo1–C10": 2.56, "C8–C10": 1.46, "Mo1–C12": 2.35, "C2–C12": 1.53, "C10–C12": 1.5, "Mo1–C14": 2.3, "Mo1–C16": 2.19, "C14–C16": 1.43, "Mo1–C18": 2.17, "C16–C18": 1.45, "Mo1–C20": 2.24, "C18–C20": 1.43, "Mo1–C22": 2.24, "C20–C22": 1.42, "Mo1–C24": 2.27, "C14–C24": 1.42, "C22–C24": 1.44}, "bader_charge_e": -1.9, "bader_charges_e": {"Mo1": 1.13, "C2": -0.38, "C4": -0.27, "C6": -0.21, "C8": -0.2, "C10": -0.33, "C12": -0.41, "C14": -0.12, "C16": -0.15, "C18": -0.14, "C20": -0.1, "C22": -0.14, "C24": -0.15, "O26": -1.07}, "work_function_eV": {"the_layer_alone": 5.01, "with_it": 4.1}, "moment_of_the_cell_μB": 0.71, "wavenumbers_cm-1": "32 38 58 77 94 104 140 180 194 246 285 317 326 351 367 382 391 413 425 473 489 519 523 556 571 584 591 605 620 684 710 767 782 794 810 819 835 845 850 857 884 908 932 949 968 980 981 992 999 1049 1079 1102 1113 1117 1147 1194 1266 1278 1298 1309 1337 1363 1397 1408 1419 1457 2610 2898 2985 3024 3036 3047 3068 3070 3083 3093 3100 3108", "to_the_nearest_spectators_Å": ["H3–O(l) 2.66", "O26–O(l) 2.83", "H19–O(l) 3.22"]}}, "notes": ["Some of the clean face's values are from a cell of another width.", "The clean face's top is no saddle."], "run_times": ["a search for a fragment's layers with the learned potential PET-MAD (137 atoms): 3,365 s on 16 vCPUs (AMD EPYC).", "anneals by molecular dynamics, and relaxations with a learned potential, and not DFT (108 atoms): 168 s on one shared H100.", "relaxations with a learned potential, and not DFT (108 atoms): 2 s on one shared H100.", "rev-vdW-DF2 relaxation of a slab in our DFT code, 4 runs (108 atoms): 84 to 111 s each on 16 vCPUs (AMD EPYC).", "rev-vdW-DF2 single point on a slab in our DFT code, with a search for lower electronic states, 2 runs (108 atoms): 61 to 362 s each on 16 vCPUs (AMD EPYC).", "a search for a fragment's poses with the learned potential PET-MAD (125 atoms): 539 s on 16 vCPUs (AMD EPYC).", "a search for a step's saddles with the learned potential PET-MAD, 2 runs (126 to 134 atoms): 5,484 to 7,733 s each on 16 vCPUs (AMD EPYC, Intel Xeon).", "a search for a fragment's poses among spectators with the learned potential PET-MAD (133 atoms): 545 s on 16 vCPUs (Intel Xeon).", "rev-vdW-DF2 search for a saddle and its ends in our DFT code, with the learned potential PET-MAD choosing the steps (134 atoms): 38,517 s on 16 vCPUs (Intel Xeon).", "a run of our DFT code that needed more memory (108 atoms): 223 s on 16 vCPUs (AMD EPYC).", "rev-vdW-DF2 single point on a slab in our DFT code, with a search for lower electronic states, 2 runs (108 to 134 atoms): 267 to 342 s each on 32 vCPUs (AMD EPYC).", "r²SCAN+rVV10 single point on a slab in our DFT code, with a search for lower electronic states (108 atoms): 394 s on 16 vCPUs (AMD EPYC).", "optB88-vdW single point on a slab in our DFT code, with a search for lower electronic states (108 atoms): 109 s on 16 vCPUs (AMD EPYC).", "RPBE single point on a slab in our DFT code, with a search for lower electronic states (108 atoms): 138 s on 16 vCPUs (AMD EPYC).", "rev-vdW-DF2 relaxation of a held top in our DFT code, with the learned potential PET-MAD choosing the steps (134 atoms): 1,025 s on 16 vCPUs (Intel Xeon).", "r²SCAN+rVV10 single point on a slab in our DFT code, with a search for lower electronic states (134 atoms): 289 s on 32 vCPUs (AMD EPYC).", "optB88-vdW single point on a slab in our DFT code, with a search for lower electronic states (134 atoms): 356 s on 32 vCPUs (Intel Xeon).", "RPBE single point on a slab in our DFT code, with a search for lower electronic states (134 atoms): 411 s on 32 vCPUs (Intel Xeon).", "rev-vdW-DF2 force constants of an adsorbate by finite differences in our DFT code, 5 runs (134 atoms): 2,122 to 6,103 s each on 16 vCPUs (AMD EPYC, Intel Xeon)."]}